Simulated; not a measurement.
{"material": "amorphous Ba₀.₇Nb₀.₃O₁.₄₅ on 4H-SiC", "family": "amorphous insulators on GaN and silicon carbide", "design": {"channel": "4H-SiC", "host": "Ba", "guest": "Nb", "share": 0.3, "nitrogen": 0}, "what": "one cell of amorphous Ba₀.₇Nb₀.₃O₁.₄₅", "formula": "Ba28Nb12O58", "method": "Quenched from the melt with the learned potential PET-MAD, which also gave the vibrations, and relaxed with its cell in r²SCAN (our DFT code). The gap with vibrations is from one snapshot, so its difference from the gap at rest is noisy. A gap is at Γ. It passes over one filled level for every 20 anions, and up to as many empty ones that are spread over fewer than ten atoms. Our DFT code is version 0.2.0, and VASP is version 6.6.1, in our patched build r10. PET-MAD gives forces in two ways, as the gradient of its energy and by a quicker direct prediction, which needn't agree with it. This cell was quenched with the gradient, and the glasses in the method's own check against measurements with the direct forces. The optical permittivity is from r²SCAN in VASP.", "check_against_measurements": {"summary": "Barriers for holes were compared with 18 photoemission values from three groups, mostly of simple oxides on GaN. A change of insulator within one group's values was 0.63 eV off, against 1.03 eV for predicting no change, but among the metal oxides alone it was hardly better than predicting no change. Barriers for electrons failed the same check (1.6 eV off, no better than no change), and oxynitrides, the interface's own dipole and the other properties are unchecked.", "properties": {"barrier for holes": {"bar": "missed, with an error in a change of 0.63 eV, where 0.5 was allowed and predicting no change gives 1.03", "least_change_taken_as_resolved": "0.65 eV"}}, "failed": {"barrier for electrons": "an error in a change of 1.63 eV, against a bar of 0.50 and 1.60 for predicting no change"}}, "known_limit": "Against 12 measured cases on GaN and SiC, ten of this method's conduction edges were within about 0.8 eV, as often high as low. MgO's was about 3 eV too low, and that of an oxide of Al and Ti 1.5 eV too high. So a change in the barrier for electrons between insulators was no better than predicting none.", "caveats": ["By our own rule, a cell is partly crystallised if its cations' strongest Bragg peak is over half a perfect crystal's. Glassy ones have 0.15 to 0.4 of it, and some lie between.", "The hybrid's gaps of these glasses can miss those of real films by about 2 eV either way. Silica's is 9.9 eV against a measured 8.9 (Afanas'ev and Stesmans, 2000), and MgO's barriers on GaN are 2.3 eV for holes and 0.1 for electrons, against a measured 1.2 and 2.8 (Supardan and colleagues, 2019)."], "quench_ps": 13.8, "partly_crystallised": false, "density_g_cm3": 4.741, "optical_permittivity_zz": 3.275, "gap_ev": {"r2scan": 3.324, "hse06": 4.224, "dielectric_dependent_pbe0": 5.409, "dielectric_dependent_pbe0_with_vibrations": 5.451}, "cations": {"Ba": {"anions_around": 5.75, "median_bond_angstrom": 2.718}, "Nb": {"anions_around": 4.417, "median_bond_angstrom": 1.861}}, "largest_force_left_ev_angstrom": 0.14, "structure_from_learned_potential": {"lattice_angstrom": [[12.798, 0.0, 0.0], [0.0, 12.798, 0.0], [0.0, 0.0, 12.798]], "sites_fractional": [["Ba", 0.9473, 0.6754, 0.4087], ["Ba", 0.4044, 0.7183, 0.6945], ["Ba", 0.4139, 0.3299, 0.5135], ["Nb", 0.9546, 0.1839, 0.7882], ["Ba", 0.511, 0.5205, 0.8994], ["O", 0.9902, 0.9963, 0.5239], ["O", 0.5956, 0.4581, 0.2789], ["Ba", 0.4066, 0.0249, 0.6235], ["O", 0.9385, 0.518, 0.0623], ["O", 0.7933, 0.3498, 0.1587], ["O", 0.2125, 0.3906, 0.5696], ["O", 0.7709, 0.7244, 0.5217], ["O", 0.6513, 0.843, 0.2588], ["Ba", 0.7142, 0.7513, 0.8799], ["O", 0.4596, 0.3686, 0.7342], ["O", 0.099, 0.8055, 0.4223], ["O", 0.7488, 0.4885, 0.5787], ["O", 0.4503, 0.5193, 0.1068], ["Nb", 0.1956, 0.5782, 0.8949], ["O", 0.4287, 0.9422, 0.0259], ["Nb", 0.7807, 0.7988, 0.2117], ["O", 0.274, 0.6112, 0.5772], ["Ba", 0.8479, 0.9148, 0.6511], ["O", 0.3593, 0.4255, 0.3084], ["Ba", 0.6037, 0.8364, 0.4536], ["O", 0.6048, 0.659, 0.6801], ["Ba", 0.3259, 0.0403, 0.3435], ["Ba", 0.5658, 0.9985, 0.1785], ["O", 0.92, 0.1473, 0.924], ["O", 0.0031, 0.7496, 0.0854], ["O", 0.7224, 0.0017, 0.4785], ["O", 0.6192, 0.2077, 0.7913], ["O", 0.4307, 0.8325, 0.5453], ["Nb", 0.4623, 0.8827, 0.8969], ["O", 0.3793, 0.1616, 0.8034], ["Ba", 0.1324, 0.1687, 0.533], ["Ba", 0.6399, 0.2548, 0.1087], ["Nb", 0.1125, 0.1847, 0.2471], ["O", 0.0656, 0.2603, 0.3707], ["O", 0.7045, 0.5479, 0.9271], ["Ba", 0.3085, 0.7492, 0.4162], ["O", 0.5881, 0.9187, 0.8358], ["O", 0.2955, 0.8525, 0.2486], ["O", 0.4806, 0.7391, 0.9194], ["Ba", 0.1067, 0.889, 0.2103], ["Ba", 0.2866, 0.3538, 0.0772], ["Ba", 0.7223, 0.0585, 0.8742], ["Ba", 0.7344, 0.2851, 0.641], ["O", 0.2476, 0.1528, 0.1872], ["O", 0.0509, 0.6168, 0.9173], ["Ba", 0.9696, 0.3047, 0.055], ["O", 0.5685, 0.1937, 0.5429], ["O", 0.0879, 0.1555, 0.7386], ["O", 0.1374, 0.5157, 0.7532], ["O", 0.1232, 0.0623, 0.3398], ["O", 0.1947, 0.5891, 0.0535], ["Ba", 0.8919, 0.5117, 0.8484], ["Ba", 0.1471, 0.4411, 0.3407], ["Nb", 0.0433, 0.614, 0.0943], ["O", 0.1635, 0.2644, 0.9569], ["O", 0.0449, 0.8268, 0.6527], ["O", 0.8602, 0.898, 0.8495], ["O", 0.8275, 0.6585, 0.7295], ["O", 0.6982, 0.0747, 0.0659], ["Ba", 0.762, 0.3661, 0.3497], ["Nb", 0.4634, 0.5108, 0.2511], ["Ba", 0.3591, 0.7328, 0.1107], ["Nb", 0.0946, 0.8963, 0.5369], ["O", 0.5255, 0.0211, 0.3981], ["O", 0.3621, 0.905, 0.7974], ["O", 0.8848, 0.8928, 0.2536], ["O", 0.2562, 0.6974, 0.8548], ["O", 0.06, 0.5465, 0.514], ["O", 0.8064, 0.6667, 0.2643], ["O", 0.9955, 0.1355, 0.1754], ["O", 0.7694, 0.2085, 0.4592], ["O", 0.1206, 0.3274, 0.1848], ["Ba", 0.0541, 0.8205, 0.8667], ["Ba", 0.9078, 0.9809, 0.0442], ["Ba", 0.238, 0.0752, 0.9779], ["Nb", 0.6365, 0.118, 0.4371], ["O", 0.4397, 0.6475, 0.2921], ["O", 0.6362, 0.1757, 0.2981], ["O", 0.4876, 0.3104, 0.9583], ["O", 0.9226, 0.3247, 0.7754], ["O", 0.8521, 0.1213, 0.7072], ["O", 0.7681, 0.794, 0.07], ["Ba", 0.7416, 0.536, 0.1178], ["Ba", 0.8939, 0.0736, 0.3655], ["O", 0.323, 0.1698, 0.5044], ["Ba", 0.2206, 0.3092, 0.7847], ["Nb", 0.7345, 0.626, 0.6238], ["Nb", 0.4868, 0.2571, 0.8222], ["Nb", 0.1663, 0.5217, 0.6072], ["O", 0.2951, 0.4714, 0.8983], ["O", 0.0634, 0.5993, 0.2391], ["O", 0.1048, 0.9467, 0.011], ["O", 0.2227, 0.9598, 0.5492]]}, "structure_after_r2scan": {"lattice_angstrom": [[12.553, -0.043, 0.579], [-0.043, 13.277, -0.389], [0.579, -0.389, 12.411]], "sites_fractional": [["Ba", 0.9503, 0.6656, 0.4095], ["Ba", 0.4249, 0.7405, 0.6964], ["Ba", 0.4241, 0.3108, 0.481], ["Nb", 0.9513, 0.2001, 0.7953], ["Ba", 0.5249, 0.5024, 0.8823], ["O", 0.9748, 0.9814, 0.5319], ["O", 0.5789, 0.4752, 0.3191], ["Ba", 0.3978, 0.025, 0.6143], ["O", 0.9383, 0.5146, 0.0667], ["O", 0.7643, 0.3554, 0.1659], ["O", 0.2492, 0.4303, 0.5635], ["O", 0.7493, 0.7227, 0.5394], ["O", 0.688, 0.8083, 0.1642], ["Ba", 0.7036, 0.754, 0.9134], ["O", 0.511, 0.3523, 0.7242], ["O", 0.0956, 0.8022, 0.4163], ["O", 0.7576, 0.4934, 0.5754], ["O", 0.4883, 0.514, 0.1103], ["Nb", 0.2179, 0.5747, 0.9129], ["O", 0.489, 0.0431, 0.97], ["Nb", 0.8326, 0.7769, 0.1744], ["O", 0.2811, 0.6551, 0.5851], ["Ba", 0.8137, 0.8992, 0.6627], ["O", 0.355, 0.4044, 0.2882], ["Ba", 0.6279, 0.8336, 0.4151], ["O", 0.5953, 0.633, 0.7181], ["Ba", 0.3415, 0.0656, 0.3056], ["Ba", 0.561, 0.9535, 0.151], ["O", 0.8968, 0.166, 0.9319], ["O", 0.0111, 0.724, 0.1737], ["O", 0.7113, 0.0054, 0.4585], ["O", 0.5999, 0.1672, 0.7713], ["O", 0.4593, 0.8396, 0.5378], ["Nb", 0.4784, 0.9258, 0.8866], ["O", 0.3533, 0.1825, 0.7851], ["Ba", 0.1235, 0.1411, 0.531], ["Ba", 0.6096, 0.2449, 0.1277], ["Nb", 0.1071, 0.185, 0.2458], ["O", 0.0653, 0.2504, 0.3881], ["O", 0.7088, 0.5497, 0.9306], ["Ba", 0.3158, 0.7835, 0.417], ["O", 0.5994, 0.9095, 0.7902], ["O", 0.3243, 0.8664, 0.2275], ["O", 0.4968, 0.8225, 0.9804], ["Ba", 0.1202, 0.8966, 0.1982], ["Ba", 0.2844, 0.3411, 0.0707], ["Ba", 0.7119, 0.0688, 0.8846], ["Ba", 0.7108, 0.2703, 0.6311], ["O", 0.2406, 0.1547, 0.16], ["O", 0.0756, 0.6323, 0.951], ["Ba", 0.9622, 0.3127, 0.0687], ["O", 0.5473, 0.1628, 0.5484], ["O", 0.0835, 0.1455, 0.7477], ["O", 0.1556, 0.5405, 0.7664], ["O", 0.1271, 0.0619, 0.3277], ["O", 0.202, 0.5664, 0.0764], ["Ba", 0.9082, 0.5317, 0.856], ["Ba", 0.1485, 0.4247, 0.3654], ["Nb", 0.0458, 0.5939, 0.1212], ["O", 0.146, 0.2674, 0.9516], ["O", 0.017, 0.8151, 0.6556], ["O", 0.8355, 0.9091, 0.8594], ["O", 0.8235, 0.6642, 0.7379], ["O", 0.6944, 0.0763, 0.0911], ["Ba", 0.7547, 0.3833, 0.359], ["Nb", 0.4553, 0.5056, 0.2584], ["Ba", 0.3722, 0.7138, 0.1087], ["Nb", 0.0782, 0.8849, 0.5429], ["O", 0.5303, 0.0006, 0.3609], ["O", 0.3591, 0.9218, 0.8096], ["O", 0.8877, 0.8983, 0.2333], ["O", 0.3216, 0.669, 0.8945], ["O", 0.0743, 0.5602, 0.532], ["O", 0.8079, 0.6736, 0.2691], ["O", 0.9841, 0.1428, 0.1835], ["O", 0.7412, 0.2052, 0.4225], ["O", 0.1145, 0.3206, 0.1958], ["Ba", 0.0177, 0.8113, 0.8751], ["Ba", 0.8932, 0.0109, 0.0554], ["Ba", 0.2083, 0.0834, 0.9366], ["Nb", 0.6143, 0.1127, 0.4192], ["O", 0.4029, 0.6333, 0.2993], ["O", 0.5477, 0.2006, 0.3236], ["O", 0.4884, 0.302, 0.9521], ["O", 0.9639, 0.3392, 0.7944], ["O", 0.8474, 0.1546, 0.707], ["O", 0.8639, 0.743, 0.027], ["Ba", 0.7231, 0.534, 0.1263], ["Ba", 0.8902, 0.0635, 0.374], ["O", 0.3155, 0.1608, 0.4898], ["Ba", 0.1983, 0.3226, 0.7726], ["Nb", 0.7289, 0.6221, 0.639], ["Nb", 0.482, 0.2455, 0.8122], ["Nb", 0.1877, 0.5517, 0.6133], ["O", 0.2938, 0.4543, 0.8968], ["O", 0.0422, 0.5426, 0.2582], ["O", 0.0858, 0.9425, 0.0036], ["O", 0.2101, 0.9442, 0.5585]]}, "run_times": ["r²SCAN and HSE06 on the channel's crystal in our DFT code (8 atoms): 8 s on 16 vCPUs (Intel Xeon).", "melt and quench of the insulator on the channel with PET-MAD, 10 runs (263 atoms): 698 to 8,855 s each on 16 vCPUs (AMD EPYC, Intel Xeon).", "r²SCAN relaxation of the stack in our DFT code, 10 runs (359 atoms): 239 to 1,002 s each on 16 vCPUs (AMD EPYC, Intel Xeon).", "melt, quench and vibrations of the glass with PET-MAD, on its energy's gradient, 6 runs (98 atoms): 3,150 to 3,207 s each on 4 vCPUs (AMD EPYC).", "r²SCAN relaxation of the glass in our DFT code, 6 runs (98 atoms): 204 to 1,724 s each on 16 vCPUs (AMD EPYC, Intel Xeon).", "levels of the glass in our DFT code, once with HSE06 and twice with dielectric-dependent PBE0, 6 runs (98 atoms): 315 to 593 s each on 16 vCPUs (AMD EPYC)."]}